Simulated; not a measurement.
{"title": "Solution and diffusion of Ar in amorphous Ta₃₆Si₁₄N₅₀", "host": "amorphous Ta₃₆Si₁₄N₅₀", "guest": "Ar", "method": "Plane-wave PAW DFT in VASP 6.6.1, as means over periodic cells of 100 to 120 atoms that learned potentials quenched. The learned potential PET-MAD-S 1.6 mapped the guest's sites and hops. r²SCAN chose among them, and relaxed the lowest site and the highest saddle. PBEsol and RPBE are single points on those structures, scaled to their own volumes of the host, and may themselves prefer others. The searches, relaxations and vibrations used 400 eV, the k-point (¼, ¼, ¼), Gaussian smearing of 0.15 eV and, for most elements, cheaper PAW files. The final single points used 500 eV, a shifted 2×2×2 mesh and smearing of 0.1 eV, extrapolated to none, with the files N_GW_new, Si, Ar_GW, Ta_pv. Atoms were moved without spin. r²SCAN's final run was repeated from starting moments for the glass alone, and for another structure if that or a rough test of its own gained over 0.01 eV. The lower counts, and the other methods have no spin. r²SCAN favours moments, so a few μB in a cell needn't mean that the real glass is magnetic. The potential's own forces on the glass alone were subtracted from it, and we added weak springs against the glass's rearrangements, which it puts too low. Sites and tops were ranked by DFT's single points, less the potential's estimate of their further relaxation, and it also chose the steps of DFT's relaxations. The highest saddle was converged on DFT's forces, has a negative curvature along its mode, and was relaxed to both sides. The energies of the other sites and tops are r²SCAN's single points at structures that the potential relaxed, and so are too high, and can lie over the converged saddle. The chain's neighbours and jumps are all the potential's, and its sample of places is spread evenly over the potential's ranking.", "lab_check": "This sort of case hasn't been checked against measurements. For H in metallic glasses, the same calculation mostly gave barriers that were too high, by 30 to 80%, and too low a D.", "known_errors": "Six cells with H, O or F were repeated in r²SCAN in four ways: on a 3×3×3 mesh, at 600 eV with more exact PAW files, relaxed on the final settings, and in a second program (our DFT code). The activation energy of diffusion moved by at most 0.08 eV or 6%, and the solution energy by at most 0.03 eV or 14% for H, and 0.11 eV or 3% for O and F. The search can err by more. A harder map, from another seed, changed neither energy in three cells with H. In six with O or F it left the solution energy alone, and changed the activation energy by −7 to +3%, or once by −13% through a fall of the glass's own. In three with Cl it moved the solution energy by −0.9 to +0.2 eV (up to 70%), and the activation energy by −8 to +39%. Relaxing four more sites in DFT gave a lower total energy in 2 of 12 cells with O or F, by 8 and 24% of the activation energy, perhaps through falls of the glass's own. No other guest had these tests. They came before a further search, with the guest in each host atom's place, which a cell names if it had it. Between the cells of one glass, the activation energy of diffusion has a standard deviation of about 15%. The solution energy's is 0.06 eV for H in alloys and 0.2 eV in nitrides and carbides (of a typical 0.4 eV), 0.2 to 0.3 eV for N, O and F (about 10%), 0.3 to 0.4 eV for B, C and Cl (35 to 50%), and 0.2, 0.45 and 0.7 eV for He, S and Ar (about 20%). Br's is 0.7 eV, as large as its typical value. A smaller difference between two hosts may be chance.", "the_host": {"cells": "3 periodic cells with no surface, chosen from four or five for a low energy and no strong Bragg peak, though so small a cell can be partly ordered or demixed. Learned potentials quenched them from the melt (NEP89, under 1 GPa, at about 500 K/ps; PET-MAD-S 1.6 at about 200 K/ps), with springs to keep hot anions from pairing. The learned PET-MAD-S 1.6 annealed each briefly and kept whichever of 320 or more local disturbances, swaps of unlike atoms among them, lowered it, and r²SCAN relaxed it to about zero stress, in our DFT code, which also gave its density and modulus. Such a glass can still settle further, and a deposited film can be more porous, less pure or crystalline.", "atoms_in_a_cell": {"N": 56, "Si": 16, "Ta": 40}, "density_g_cm3": 10.23, "rough_bulk_modulus_GPa": 190.0, "N_within_2.2_Å_of_a_Si_by_cell": [2.3, 2.4, 2.4]}, "definitions": "The guest is one added, neutral atom in a cell of fixed size. No atom is taken out, so a slow reaction with the film could end lower. Its solution energy is that of the lowest site found, over the glass and one atom's share of Ar gas, in the same method. The activation energy of permeation is that of the highest saddle on the lowest chain of hops found that repeats without end, in whichever direction is easiest, from the same zero, and can be negative. That of diffusion is the difference of the two. Both are for a dilute guest that has found the lowest site, with no pores, surfaces or other guests, and none of the three includes vibrations. A chain restores the glass once in each period, so any easier way that leaves it changed, as by trading places with its atoms, is missed. Sites at which the potential shows that the glass has had a fall of its own aren't used. Where DFT still finds that the glass's moves at the site or the saddle lower it without the guest, that energy counts from the lower glass. The guest's own damage can hide such a fall, and none is taken out of the total energies of the chain and the other places. Vibrations are the guest's own, harmonic, with the host held, and at the saddle the two highest count. All three can be real there, since the unstable mode also moves the host. A zero-point term is to be added to its energy. D can be off by several orders of magnitude, and by most when cold. It's the chain's mean squared jump times the quantum harmonic rate from the lowest site over the highest saddle, with no tunnelling, no other sites filled and no other saddles. Its mean over the cells is geometric. A partial volume comes from the rise in pressure and the host's rough bulk modulus, and so does the estimated change at a relaxed volume, which isn't included in any value. Neighbours are at most 15% farther than the nearest atom, or 28% once each distance is divided by the sum of the two covalent radii. atoms_near gives the x, y and z from the guest, in Å, of the atoms within 3.4 Å. Charges are Bader's.", "means_over_the_cells": {"solution_energy_eV": {"r²SCAN": 2.74, "PBEsol": 2.33, "RPBE": 3.16}, "activation_energy_of_permeation_eV": {"r²SCAN": 8.04, "PBEsol": 7.24, "RPBE": 8.06}, "activation_energy_of_diffusion_eV": {"r²SCAN": 4.98, "PBEsol": 4.46, "RPBE": 4.53}, "zero-point_terms_eV": {"r²SCAN": {"solution_energy": 0.04, "activation_energy_of_permeation": 0.04, "activation_energy_of_diffusion": -0.01}}, "log10_of_D_in_m²_per_s": {"25 °C": {"r²SCAN": -91.0, "PBEsol": -82.3, "RPBE": -83.3, "spread": 8.7}, "100 °C": {"r²SCAN": -74.1, "PBEsol": -67.1, "RPBE": -68.0, "spread": 7.0}, "400 °C": {"r²SCAN": -44.1, "PBEsol": -40.2, "RPBE": -40.7, "spread": 3.9}}, "log10_of_the_ideal_gas's_pressure_in_bar_that_half_fills_the_lowest_site": {"25 °C": {"r²SCAN": 53.5, "PBEsol": 46.5, "RPBE": 60.5, "spread": 14.1}, "100 °C": {"r²SCAN": 44.1, "PBEsol": 38.5, "RPBE": 49.7, "spread": 11.3}, "400 °C": {"r²SCAN": 27.4, "PBEsol": 24.3, "RPBE": 30.5, "spread": 6.2}}}, "methods_agree_on_the_sign_of": {"solution_energy": true, "activation_energy_of_permeation": true}, "methods'_spread_as_a_%_of_the_activation_energy_of_diffusion": 10, "by_cell": {"cell 1": {"search": "On the potential, 220 starts, 100 shakes of the lower sites and 641 rough paths gave sites at 57 places over 1 Å apart, and 36 saddles. No saddles were found to join 17 of the paths that were refined, which count by their highest points. In its further search for the lowest site, 1451 starts had the guest in a host atom's place, and that atom in a hole beside it.", "solution_energy_eV": {"r²SCAN": 3.21, "PBEsol": 2.87, "RPBE": 3.62}, "activation_energy_of_permeation_eV": {"r²SCAN": 7.79, "PBEsol": 7.0, "RPBE": 7.94}, "activation_energy_of_diffusion_eV": {"r²SCAN": 4.58, "PBEsol": 4.13, "RPBE": 4.31}, "r²SCAN": {"lowest_site": {"neighbours_Å": "N 2.55, N 2.57, N 2.80, N 2.81, Si 2.82, N 2.85, Si 2.89, Ta 3.05, Ta 3.14, Ta 3.25, Ta 3.41, Ta 3.55, Ta 3.74, Ta 3.88", "charge_e": -0.08, "cell's_moment_μB": {"with_the_guest": 0.0, "glass_alone": 0.0}, "wavenumbers_per_cm": "142, 194, 326", "partial_volume_Å³": 11.9, "estimated_change_at_a_relaxed_volume_eV": -0.14, "host's_largest_move_Å": "N 0.50", "without_the_guest": "the glass relaxes back", "atoms_near": "N 0.05 1.81 1.79; N 0.68 -2.09 -1.33; N -1.88 -0.29 -2.05; N 0.83 0.66 -2.61; Si 1.68 -0.84 -2.10; N -2.46 0.44 1.36; Si -2.05 -1.20 1.64; N -0.62 -1.62 2.46; Ta -2.57 1.34 -0.95; Si -1.64 1.91 1.77; N 2.72 -0.42 1.43; Ta 1.56 0.71 2.63; Ta -1.46 -2.19 -1.91; N 3.02 -0.06 -1.30; N -2.63 -2.01 0.19"}, "highest_saddle": {"neighbours_Å": "N 2.44, N 2.45, Ta 2.48, Ta 2.55, Si 2.59, N 2.63, Si 2.67, N 2.74, N 2.76, Ta 2.95, Ta 3.01", "charge_e": -0.17, "cell's_moment_μB": {"with_the_guest": 0.0, "glass_alone": 0.0}, "wavenumbers_per_cm": "183, 273, 341", "partial_volume_Å³": 15.6, "estimated_change_at_a_relaxed_volume_eV": -0.21, "host's_largest_move_Å": "Si 0.95", "without_the_guest": "the glass relaxes back", "atoms_near": "N -1.06 1.88 -1.14; N 1.65 1.80 -0.18; Ta -0.19 2.32 0.86; Ta -0.21 -2.49 -0.54; Si 2.15 -1.42 -0.25; N -1.66 1.00 1.78; Si -2.04 -0.75 1.55; N -1.30 -1.19 -2.09; N -0.88 -2.09 1.58; Ta 1.11 -1.73 2.12; Ta -2.50 0.52 -1.59; Ta 0.85 2.57 -1.96"}, "total_energies_over_the_lowest_site's_on_the_searches'_settings_eV": {"an_even_sample_of_the_places": [["5 N, 1 Si, 6 Ta", 0.5], ["5 N, 1 Si, 4 Ta", 1.65], ["5 N, 6 Ta", 2.02], ["4 N, 1 Si, 4 Ta", 3.22], ["2 N, 2 Si, 1 Ta", 3.23], ["5 N, 2 Si, 3 Ta", 4.22], ["4 N, 6 Ta", 4.53], ["5 N, 5 Ta", 5.54], ["4 N, 1 Si, 4 Ta", 5.68], ["4 N, 4 Ta", 6.41]], "one_period_of_the_chain": [{"from": "4 N, 2 Si, 3 Ta", "site_eV": 4.68, "jump_Å": 3.2, "through": "5 N, 2 Si, 4 Ta", "converged_saddle_eV": 4.72}, {"from": "6 N, 1 Si, 4 Ta", "site_eV": 1.34, "jump_Å": 0.5, "through": "6 N, 2 Si, 4 Ta", "top_eV": 3.22}, {"from": "5 N, 2 Si, 3 Ta", "site_eV": 2.1, "jump_Å": 3.5, "through": "4 N, 1 Si, 2 Ta", "top_eV": 4.72}, {"from": "6 N, 1 Si, 3 Ta", "site_eV": 0.37, "jump_Å": 0.6, "through": "6 N, 1 Si, 4 Ta", "top_eV": 0.92}, {"from": "6 N, 1 Si, 3 Ta", "site_eV": 0.74, "jump_Å": 0.6, "through": "6 N, 1 Si, 3 Ta", "rough_path's_top_eV": 2.72}, {"from": "5 N, 1 Si, 3 Ta", "site_eV": 1.32, "jump_Å": 3.6, "through": "3 N, 1 Si, 2 Ta", "top_eV": 5.06}, {"from": "4 N, 1 Si, 4 Ta", "site_eV": 3.22, "jump_Å": 0.2, "saddle": "none on the potential"}, {"from": "4 N, 2 Si, 5 Ta", "site_eV": 2.75, "jump_Å": 0.7, "through": "5 N, 1 Si, 4 Ta", "top_eV": 4.14}, {"from": "5 N, 2 Si, 4 Ta", "site_eV": 3.67, "jump_Å": 3.4, "through": "5 N, 1 Si, 2 Ta", "rough_path's_top_eV": 3.98}, {"from": "5 N, 2 Si, 4 Ta", "site_eV": 1.41, "jump_Å": 2.8, "through": "3 N, 1 Si, 5 Ta", "top_eV": 4.85}]}}}, "cell 2": {"search": "On the potential, 220 starts, 100 shakes of the lower sites and 657 rough paths gave sites at 72 places over 1 Å apart, and 23 saddles. No saddles were found to join 4 of the paths that were refined, which count by their highest points. Of its 182 minima, 11 weren't used, as the glass there had made a move that, on the potential, also lowers it without the guest. In its further search for the lowest site, 1438 starts had the guest in a host atom's place, and that atom in a hole beside it.", "solution_energy_eV": {"r²SCAN": 2.92, "PBEsol": 2.7, "RPBE": 3.45}, "activation_energy_of_permeation_eV": {"r²SCAN": 8.3, "PBEsol": 7.49, "RPBE": 8.18}, "activation_energy_of_diffusion_eV": {"r²SCAN": 5.38, "PBEsol": 4.79, "RPBE": 4.74}, "r²SCAN": {"lowest_site": {"neighbours_Å": "N 2.59, N 2.64, N 2.68, N 2.70, Ta 2.85, Si 2.87, N 2.88, N 2.90, Ta 2.93, N 2.95, Si 2.97, Ta 3.12, Ta 3.16, Ta 3.41", "charge_e": -0.09, "cell's_moment_μB": {"with_the_guest": 0.0, "glass_alone": 0.0}, "wavenumbers_per_cm": "223, 255, 279", "partial_volume_Å³": 13.0, "estimated_change_at_a_relaxed_volume_eV": -0.12, "host's_largest_move_Å": "Ta 0.71", "without_the_guest": "the glass relaxes to another state, at -0.68 eV on the searches' settings", "atoms_near": "N 1.28 -0.38 2.22; N -1.79 -1.44 1.31; N 2.53 0.83 -0.29; N -0.31 2.55 -0.85; Ta -2.01 1.40 -1.45; Si 1.25 -2.09 -1.51; N -0.46 -2.24 -1.76; N -0.61 0.48 -2.80; Ta 1.27 1.21 -2.34; N -2.37 1.65 0.58; Si -1.00 2.67 0.84; Ta -2.10 -2.28 -0.38; N -2.58 -0.66 -1.70; Ta -0.31 -1.72 2.64; Si 2.95 -0.58 -1.20; Si -1.28 -1.10 -2.84; N -0.63 2.13 2.49"}, "highest_saddle": {"neighbours_Å": "N 2.45, N 2.46, Ta 2.52, N 2.54, N 2.56, Ta 2.58, Ta 2.64, Ta 3.09", "charge_e": -0.09, "cell's_moment_μB": {"with_the_guest": 0.0, "glass_alone": 0.0}, "wavenumbers_per_cm": "166, 287, 316", "partial_volume_Å³": 25.3, "estimated_change_at_a_relaxed_volume_eV": -0.37, "host's_largest_move_Å": "Ta 1.30", "without_the_guest": "the glass relaxes to another state, at -0.01 eV on the searches' settings", "atoms_near": "N -0.63 2.14 1.02; N -1.14 -1.99 -0.90; Ta 0.73 1.13 2.13; N 0.40 0.48 -2.46; N 2.16 -0.24 1.35; Ta -1.96 1.63 -0.36; Ta 1.20 -2.14 0.96; N -0.58 -1.70 2.20; N 1.85 -2.08 -0.99; Ta 0.19 -1.72 -2.56; Si 1.97 1.20 -2.17; N -3.26 0.22 -0.70; Si -2.68 -1.33 -1.55"}, "total_energies_over_the_lowest_site's_on_the_searches'_settings_eV": {"an_even_sample_of_the_places": [["6 N, 2 Si, 4 Ta", 2.87], ["6 N, 1 Si, 3 Ta", 3.47], ["2 N, 5 Ta", 4.85], ["7 N, 5 Ta", 5.17], ["4 N, 1 Si, 3 Ta", 5.62], ["4 N, 1 Si, 5 Ta", 5.62], ["3 N, 2 Si, 6 Ta", 6.14], ["4 N, 4 Ta", 6.9], ["3 N, 5 Ta", 7.91], ["3 N, 3 Ta", 7.58]], "one_period_of_the_chain": [{"from": "4 N, 4 Ta", "site_eV": 5.35, "jump_Å": 0.4, "through": "4 N, 4 Ta", "converged_saddle_eV": 5.9}, {"from": "4 N, 4 Ta", "site_eV": 6.48, "jump_Å": 3.0, "through": "5 N, 4 Ta", "top_eV": 6.43}, {"from": "4 N, 3 Ta", "site_eV": 4.57, "jump_Å": 2.6, "through": "4 N, 1 Si, 4 Ta", "converged_saddle_eV": 5.78}, {"from": "5 N, 2 Si, 3 Ta", "site_eV": 5.88, "jump_Å": 1.3, "saddle": "none on the potential"}, {"from": "4 N, 1 Si, 3 Ta", "site_eV": 4.06, "jump_Å": 0.9, "through": "4 N, 1 Si, 2 Ta", "top_eV": 5.27}, {"from": "3 N, 1 Si, 4 Ta", "site_eV": 5.1, "jump_Å": 0.4, "through": "2 N, 2 Ta", "top_eV": 5.38}, {"from": "2 N, 3 Ta", "site_eV": 5.49, "jump_Å": 1.2, "through": "2 N, 3 Ta", "top_eV": 5.16}, {"from": "5 N, 3 Ta", "site_eV": 3.96, "jump_Å": 0.2, "through": "6 N, 2 Si, 3 Ta", "top_eV": 5.1}, {"from": "6 N, 1 Si, 3 Ta", "site_eV": 3.78, "jump_Å": 0.3, "through": "6 N, 3 Ta", "top_eV": 5.24}, {"from": "5 N, 1 Si, 3 Ta", "site_eV": 3.93, "jump_Å": 0.1, "through": "7 N, 1 Si, 3 Ta", "top_eV": 4.73}, {"from": "6 N, 1 Si, 3 Ta", "site_eV": 4.5, "jump_Å": 0.0, "saddle": "none on the potential"}, {"from": "7 N, 1 Si, 3 Ta", "site_eV": 4.35, "jump_Å": 3.5, "through": "5 N, 3 Ta", "top_eV": 5.43}, {"from": "4 N, 1 Si, 4 Ta", "site_eV": 3.81, "jump_Å": 0.4, "through": "4 N, 1 Si, 4 Ta", "top_eV": 3.73}, {"from": "4 N, 2 Si, 3 Ta", "site_eV": 3.24, "jump_Å": 2.1, "through": "5 N, 2 Si, 6 Ta", "top_eV": 3.19}, {"from": "7 N, 2 Si, 5 Ta", "site_eV": 0.99, "jump_Å": 0.1, "through": "7 N, 2 Si, 5 Ta", "top_eV": 1.28}, {"from": "7 N, 2 Si, 5 Ta", "site_eV": 1.22, "jump_Å": 0.2, "through": "5 N, 1 Si, 4 Ta", "top_eV": 3.67}, {"from": "4 N, 1 Si, 3 Ta", "site_eV": 2.36, "jump_Å": 2.5, "through": "4 N, 3 Ta", "top_eV": 5.29}]}}}, "cell 3": {"search": "On the potential, 220 starts, 100 shakes of the lower sites and 332 rough paths gave sites at 57 places over 1 Å apart, and 26 saddles. No saddles were found to join 24 of the paths that were refined, which count by their highest points. In its further search for the lowest site, 1439 starts had the guest in a host atom's place, and that atom in a hole beside it.", "solution_energy_eV": {"r²SCAN": 2.1, "PBEsol": 1.42, "RPBE": 2.42}, "no_activation_energy": "DFT converged no saddle at the highest top of the lowest chain. r²SCAN's single point at the potential's structure for that top lies 6.0 eV over the lowest site, in total energy on the searches' settings.", "r²SCAN": {"lowest_site": {"neighbours_Å": "N 2.69, Ta 2.72, Ta 2.75, N 2.78, N 2.88, N 2.88, Ta 3.11, Ta 3.38", "charge_e": -0.08, "cell's_moment_μB": {"with_the_guest": 0.0, "glass_alone": 0.0}, "wavenumbers_per_cm": "129, 189, 258", "partial_volume_Å³": 16.5, "estimated_change_at_a_relaxed_volume_eV": -0.17, "host's_largest_move_Å": "N 2.53", "without_the_guest": "the glass relaxes to another state, at -0.21 eV on the searches' settings", "atoms_near": "N 0.44 -1.08 2.42; Ta 1.46 -2.03 1.08; Ta -0.43 2.13 -1.69; N -2.26 1.36 -0.88; N 1.93 -1.89 -1.01; N 0.47 0.62 -2.78; N -2.02 0.81 2.20; Ta 0.60 -1.54 -2.64; N -1.36 -1.27 -2.51; Si -0.81 -0.10 3.08; Si 0.54 3.13 0.41; N -2.15 -1.88 1.52; N 2.11 2.28 1.12; Ta -2.94 -0.54 -1.57"}, "total_energies_over_the_lowest_site's_on_the_searches'_settings_eV": {"an_even_sample_of_the_places": [["6 N, 3 Si, 4 Ta", 2.83], ["4 N, 1 Si, 3 Ta", 3.4], ["4 N, 2 Si, 4 Ta", 3.44], ["2 N, 1 Si, 2 Ta", 4.87], ["5 N, 1 Si, 3 Ta", 4.45], ["4 N, 1 Si, 3 Ta", 5.21], ["4 N, 2 Si, 2 Ta", 5.52], ["5 N, 1 Si, 3 Ta", 5.61], ["5 N, 1 Si, 3 Ta", 6.38], ["3 N, 5 Ta", 6.91]]}}}}, "doubts": ["Some of these results are doubtful; see the notes after them."], "notes_on_the_results": {"doubts": ["In cell 1, DFT didn't join one of the chain's converged saddles to both sites of its hop, so that hop may have a higher one.", "In cell 1, the motion across the highest saddle is chiefly that of the host's atoms, so the guest's own vibrations give a poor prefactor.", "In cell 2, some or all of the glass's moves at the lowest site lead, without the guest, to a state 0.70 eV lower in r²SCAN. That energy counts from the lower glass, and the values that rest on it are unsure by as much.", "In cell 2, a site of the chain moved over 1 Å from all its sites when DFT relaxed it, so the chain may not join there as it does on the potential.", "In cell 2, the motion across the highest saddle is chiefly that of the host's atoms, so the guest's own vibrations give a poor prefactor.", "In cell 3, at the lowest site one of the host's N atoms has moved 2.5 Å, to another place. The search can miss lower sites of that sort, and the way to this one wasn't calculated.", "The mean activation energies are over only 2 of the 3 cells."]}, "run_times": ["r²SCAN relaxation of the glass alone, in VASP, 3 runs (112 atoms): 391 to 497 s each on 16 vCPUs (AMD EPYC).", "a map of the guest's sites and hops on the learned potential PET-MAD-S 1.6, 3 runs (113 atoms): 6,638 to 7,735 s each on 32 vCPUs (AMD EPYC, Intel Xeon).", "r²SCAN single points, relaxations and vibrations at the guest's sites, in VASP, 3 runs (113 atoms): 1,646 to 2,398 s each on 32 vCPUs (AMD EPYC, Intel Xeon).", "final r²SCAN single point without spin, in VASP, 10 runs (112 to 113 atoms): 602 to 914 s each on 32 vCPUs (AMD EPYC, Intel Xeon).", "final r²SCAN single point with spin, in VASP, 3 runs (112 atoms): 1,306 to 1,982 s each on 32 vCPUs (AMD EPYC, Intel Xeon).", "r²SCAN single points with and without spin, in VASP, 7 runs (112 to 113 atoms): 458 to 848 s each on 16 vCPUs (AMD EPYC, Intel Xeon).", "final PBEsol single point without spin, in VASP, 10 runs (112 to 113 atoms): 265 to 422 s each on 32 vCPUs (AMD EPYC, Intel Xeon).", "final RPBE single point without spin, in VASP, 10 runs (112 to 113 atoms): 288 to 443 s each on 32 vCPUs (AMD EPYC, Intel Xeon).", "r²SCAN relaxation of the glass with its guest taken out, in VASP, 11 runs (112 atoms): 395 to 1,641 s each on 16 vCPUs (AMD EPYC, Intel Xeon).", "r²SCAN single points, saddles and vibrations along the guest's chains of hops, in VASP, 3 runs (113 atoms): 9,817 to 11,581 s each on 32 vCPUs (AMD EPYC, Intel Xeon).", "the guest in the host's atoms' places, on the learned potential PET-MAD-S 1.6, 3 runs (113 atoms): 2,418 to 3,140 s each on 32 vCPUs (AMD EPYC, Intel Xeon).", "r²SCAN single points of the guest's gas or crystal, in VASP (1 atoms): 42 s on 16 vCPUs (AMD EPYC).", "PBEsol single points of the guest's gas or crystal, in VASP (1 atoms): 31 s on 16 vCPUs (AMD EPYC).", "RPBE single points of the guest's gas or crystal, in VASP (1 atoms): 34 s on 16 vCPUs (AMD EPYC)."]}